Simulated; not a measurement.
{"formula": "Cs3Sb2Cl9", "space_group": "P-3m1", "property": "the gap and the moments in HISS, a hybrid with two range separations", "method": {"name": "a middle-range hybrid, starting from the crystal as relaxed in r²SCAN+rVV10", "program": "dft", "run_in": "HISS", "in_general": "HISS has exact exchange only at middle range (Lucero et al., 2012). Spin–orbit coupling and zero-point motion are left out. Allowing for those, in our tests it usually beat HSE06 in main-group semiconductors above 1.5 eV (tetrahedral ones mostly within 0.3), copper and silver halides, and wide-gap ionic crystals, though there it stays too narrow. Narrower gaps were too wide, and transition-metal oxides' by up to 3 eV. The DFT code gives the levels and the moments, and our own scripts find the band edges among them.", "caveats": ["The authors of HISS fitted its three parameters partly to the band gaps of a small set of solids, and this crystal may have been among them."]}, "notes": ["The DFT code calculated the crystal as relaxed in r²SCAN+rVV10, with no atom moved, in HISS, which has exact exchange only at middle range, on PBE: at most 36%, where two electrons are 0.8 Å apart, and none where they meet or are far apart."], "structure": {"cell": {"a": 7.497, "c": 9.232}, "sites": [["Cs", "1a", 0, 0, 0], ["Cs", "2d", "1/3", "2/3", 0.3311], ["Sb", "2d", "1/3", "2/3", 0.8094], ["Cl", "3e", 0.5, 0, 0], ["Cl", "6i", 0.1714, 0.8286, 0.6611]], "relaxed_in": "r²SCAN+rVV10", "starting_structure": "a measured one from the Crystallography Open Database"}, "values": {"band_gap_by_HISS_in_eV": 3.17, "excess_of_the_least_direct_gap_over_the_band_gap_by_HISS_in_eV": 0.12}, "notes_on_the_results": {"notes": ["Band gap (HISS): 3.17 eV, indirect, from Γ to a point near k = (0, 0.17, 0.42). The least direct gap is 3.30 eV, at Γ. r²SCAN+rVV10's own gap is 2.44 eV, and its least direct gap is 2.53 eV. Here k is in the reciprocal axes of the conventional cell."]}, "run_times": {"this_calculation": ["HISS single point with band energies (14 atoms, 18 k-points, bands at 3 k-points): 90 s on 16 vCPUs (AMD EPYC)."]}}